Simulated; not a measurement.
{"formula": "Y5Ru3", "space_group": "C2/m", "property": "Mössbauer parameters", "of": {"nucleus": "99Ru"}, "method": {"name": "r²SCAN", "program": "dft", "known_error": "In our tests its isomer shifts missed 11 measured ones by 0.06 mm/s on average, of a range of 1.9."}, "notes": ["The parameters are for atoms at rest. Velocities are for the γ ray of 89.4 keV. The coupling is eQVzz, for the excited level's tabulated quadrupole moment Q of +231 mb (Stone, IAEA, INDC(NDS)-0833, 2021). A site's number counts its element's sites in the structure's order.", "The isomer shift is against Ru metal, from the density at the nucleus by a straight line that is fitted to the measured shifts of 11 sites. Four of those are complex ions, which we calculated in salts of our own choice. We haven't compared this nucleus's calculated couplings with measured ones.", "Where the asymmetry is near 1, the signs and Vzz's axis say little."], "caution": "The crystal's structure or ground state is in some doubt; see the notes after the results.", "values": {"sites": {"Ru1": {"isomer_shift_mm_per_s": 0.1, "quadrupole_coupling_mm_per_s": -0.92, "Vzz_1e21_V_per_m2": -11.9, "asymmetry": 0.02, "Vzz_axis": "at 65° to its shortest bond (to Y)"}, "Ru2": {"isomer_shift_mm_per_s": 0.26, "quadrupole_coupling_mm_per_s": 0.19, "Vzz_1e21_V_per_m2": 2.5, "asymmetry": 0.95, "Vzz_axis": "along c"}, "Ru3": {"isomer_shift_mm_per_s": 0.11, "quadrupole_coupling_mm_per_s": 0.35, "Vzz_1e21_V_per_m2": 4.58, "asymmetry": 0.15, "Vzz_axis": "at 27° to its shortest bond (to Ru)"}}, "mean_isomer_shift_mm_per_s": 0.16}, "structure": {"cell": {"a": 6.425, "b": 16.268, "c": 7.417, "beta": 100.61}, "sites": [["Y", "4i", 0.2414, 0, 0.4569], ["Y", "8j", 0.1775, 0.3084, 0.7014], ["Y", "8j", 0.2156, 0.1126, 0.8624], ["Ru", "4g", 0, 0.2481, 0], ["Ru", "4h", 0, 0.1506, 0.5], ["Ru", "4i", 0.451, 0, 0.1591]], "relaxed_in": "r²SCAN", "starting_structure": "a calculated one from the Alexandria database"}, "ground_state": {"method": "r²SCAN", "program": "dft", "energy_above_hull_meV_per_atom": 43, "magnetic_order": "none"}, "notes_on_the_results": {"notes": ["By Löwdin's projections, Ru1's d orbitals hold 7.63 electrons, and dxy + dx²−y² − (dxz + dyz)/2 − dz² is +0.13, with z along the axis of Vzz; Ru2's d orbitals hold 7.70 electrons, and dxy + dx²−y² − (dxz + dyz)/2 − dz² is −0.01, with z along the axis of Vzz; Ru3's d orbitals hold 7.59 electrons, and dxy + dx²−y² − (dxz + dyz)/2 − dz² is +0.09, with z along the axis of Vzz. These counts move charge from anions to cations, so they compare only between sites with like neighbours, and to about 0.03 electron. A positive imbalance makes Vzz more positive, but uneven p orbitals, which aren't counted, often outweigh it.", "The remaining notes are on the crystal's structure and ground state.", "Another structure of this formula, one built by analogy with a form of Sc₅Ru₃, in space group P6_3/mcm, lies 7 meV per atom below the crystal."]}, "run_times": {"this_property": ["r²SCAN single point with electric field gradients, 2 runs (16 atoms): 19 s (240 k-points) and 46 s (480 k-points) on 16 vCPUs (Intel Xeon).", "r²SCAN single point (16 atoms, 240 k-points): 41 s on 16 vCPUs (Intel Xeon).", "Together these used 28 vCPU-minutes."]}}